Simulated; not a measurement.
{"formula": "Tl5AtCl4", "space_group": "C2/m", "property": "band gap", "method": {"name": "HSE06, without phonons or spin–orbit coupling, but for the values that name the coupling", "program": "dft", "known_error": "In our tests on ten halides of Tl or Pb, HSE06 without spin–orbit coupling missed the measured gap by 0.3 eV on average, either way."}, "notes": ["The change that spin–orbit coupling makes to the gap is from HSE06 made self-consistent with it.", "In our tests on five halides of Tl or Pb, HSE06's gap with the coupling was 0.4 to 1.0 eV narrower than the measured one.", "Coordinates of k are in the reciprocal axes of the conventional cell.", "The remaining notes are on the crystal's structure and ground state.", "Nearly all the compounds of At from which the hull is built are copies of like elements' compounds, so a missing competing phase is likelier than usual.", "Spin–orbit coupling, left out unless a result names it, is strong in At. In our r²SCAN tests it raised four astatides' formation energies by 0.2 eV per At atom, lowered KAtF₄'s by as much, and narrowed the astatides' gaps by up to 0.9 eV."], "structure": {"cell": {"a": 14.689, "b": 4.671, "c": 11.112, "beta": 118.43}, "sites": [["Tl", "2a", 0, 0, 0], ["Tl", "4i", 0.2047, 0, 0.8319], ["Tl", "4i", 0.3726, 0, 0.6044], ["At", "2c", 0, 0, 0.5], ["Cl", "4i", 0.2102, 0, 0.275], ["Cl", "4i", 0.4255, 0, 0.1262]], "relaxed_in": "r²SCAN+rVV10", "starting_structure": "a guess, made by putting other elements into another crystal's structure, with its cell estimated from like compounds, by learned potentials and a fit to DFT's volumes"}, "values": {"band_gap_eV": 2.71, "gap_type": "indirect", "valence_top_at": "zone-boundary point k = (1, 0, −0.5)", "conduction_bottom_at": "zone-boundary point k = (0.5, 0.5, −0.5)", "least_direct_gap_eV": 2.76, "least_direct_gap_at": "zone-boundary point k = (0, 0, 0.5)", "band_gap_with_spin_orbit_eV": 2.18, "least_direct_gap_with_spin_orbit_eV": 2.23}, "ground_state": {"method": "r²SCAN+rVV10", "program": "dft", "energy_above_hull_meV_per_atom": 38, "band_gap_eV": 2.32, "band_gap_with_spin_orbit_eV": 1.81, "magnetic_order": "none"}, "run_times": {"this_property": ["HSE06 single point with band energies, 2 runs (10 atoms): 26 s (16 k-points, bands at 2 k-points) and 46 s (30 k-points, bands at 6 k-points) on 16 vCPUs (Intel Xeon).", "HSE06+SOC single point with band energies (10 atoms, 16 k-points, bands at 2 k-points): 8.6 min on 16 vCPUs (Intel Xeon).", "Together these used 2.6 vCPU-hours."]}}